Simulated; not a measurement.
{"formula": "YbCoB5O10", "space_group": "P2_1/c", "property": "Bader charges", "method": {"name": "r²SCAN+U (U = 2.3 eV on Co), with Bader's analysis of the density", "program": "our DFT code", "known_error": "In our tests on over 100 crystals, our DFT code's and VASP's mean charges of an element differed by 0.01 e in the median, and by about 0.3 e at most, in perchlorates, where our DFT code's match a calculation with all the electrons."}, "notes": ["Sites are numbered by element in the order of the structure's list, and are given only where an element's atoms differ by 0.05 e or more.", "A Bader charge is not an oxidation state: in a salt it's usually smaller, and in an alloy it also counts how the atoms share the space.", "Our own script averages the atoms' charges, and gives any maximum of the density on a bond between two like atoms of a non-metal or metalloid to those atoms.", "The values leave out spin–orbit coupling.", "The remaining notes are on the crystal's structure and ground state.", "r²SCAN binds trivalent Yb too weakly, by about 0.6 eV for each Yb atom beyond its usual error, and divalent YbCl₂ by 0.4, in our tests against measurement. It also puts Yb's filled 4f levels too high, which narrows the gap of a compound of divalent Yb or closes it.", "Beside the open 4f shell of trivalent Ce, Eu or Yb, the gap in r²SCAN+U usually opens at the 4f levels, and was 4 to 8 times too narrow in our tests on five oxides.", "r²SCAN+U can choose the wrong magnetic order, or give one to a crystal that really has none."], "caution": "The crystal's structure or ground state is in some doubt; see the notes after the results.", "structure": {"cell": {"a": 8.485, "b": 7.597, "c": 12.191, "beta": 130.05}, "sites": [["Yb", "4e", 0.058, 0.1864, 0.2462], ["Co", "4e", 0.4681, 0.5977, 0.8683], ["B", "4e", 0.0815, 0.6763, 0.5996], ["B", "4e", 0.1503, 0.604, 0.9866], ["B", "4e", 0.2816, 0.0319, 0.0577], ["B", "4e", 0.3334, 0.5709, 0.2492], ["B", "4e", 0.4736, 0.1877, 0.9097], ["O", "4e", 0.024, 0.7336, 0.973], ["O", "4e", 0.1011, 0.113, 0.9235], ["O", "4e", 0.1143, 0.559, 0.8655], ["O", "4e", 0.1828, 0.6998, 0.2212], ["O", "4e", 0.2323, 0.5321, 0.6485], ["O", "4e", 0.3034, 0.5317, 0.117], ["O", "4e", 0.3093, 0.095, 0.7965], ["O", "4e", 0.3319, 0.6229, 0.5089], ["O", "4e", 0.4178, 0.1527, 0.4283], ["O", "4e", 0.4614, 0.1471, 0.144]], "relaxed_in": "r²SCAN+U (U = 2.3 eV on Co)", "starting_structure": "a measured one from the Crystallography Open Database"}, "values": {"mean_charges_e": {"Yb": 2.26, "Co": 1.46, "B": 2.43, "O": -1.59}, "charges_of_unlike_sites_e": {"O1": -1.62, "O2": -1.6, "O3": -1.53, "O4": -1.59, "O5": -1.58, "O6": -1.6, "O7": -1.62, "O8": -1.62, "O9": -1.52, "O10": -1.59}, "mean_basin_volumes_Å3": {"Yb": 12.2, "Co": 9.7, "B": 1.3, "O": 12.2}}, "ground_state": {"method": "r²SCAN+U", "program": "our DFT code", "energy_above_hull_meV_per_atom": 2, "magnetic_order": "antiferromagnetic", "kind_of_order_is_decided_in_this_method": false}, "notes_on_the_results": {"notes": ["The remaining notes are on the crystal's structure and ground state.", "The magnetic order is undecided, since the lowest states are too close to rank with confidence.", "The gap depends on the order: in r²SCAN+U and on the same k-points, another state, with a net moment of 2.0 μB per formula unit, has a gap that is 0.07 eV narrower.", "The ground state's band edges weren't searched for again with spin–orbit coupling, so its gap with that may be too wide."]}, "run_times": {"this_property": ["Our DFT code, r²SCAN+U single point with Bader charges (68 atoms, 72 k-points, spin-polarised): 11 min on 16 vCPUs (AMD EPYC)."]}}